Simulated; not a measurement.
{"formula": "TlBr", "space_group": "Pm-3m", "property": "the optical frequencies, with the atoms that move in each", "method": {"name": "lattice dynamics at Γ, starting from the crystal as relaxed in rVV10", "program": "VASP 6.6.1", "run_in": "rVV10", "as_run": ["VASP calculated the vibrations at Γ from displacements in rVV10, for the relaxed crystal."], "in_general": "The harmonic frequencies at the zone centre of the primitive cell are calculated in the ground state's own method and magnetic order, for a metal or an insulator. They leave out the longitudinal shift, anharmonicity and the rest of the zone, so they can't show that a crystal is stable. Against 15 or more crystals' measurements, r²SCAN's and HSE06's highest frequency was typically 2 or 3% off, more if soft. Our DFT code gives the force constants, or VASP the forces on displaced atoms, from which our own scripts take them. The scripts impose the crystal's symmetry and the acoustic sum rule, and find the modes."}, "notes": ["VASP calculated the vibrations at Γ from displacements in rVV10, for the relaxed crystal."], "values": {"lowest_optical_vibration_at_Γ_in_cm⁻¹": 45, "highest_vibration_at_Γ_without_the_longitudinal_shift_in_cm⁻¹": 45}, "structure": {"cell": {"a": 4.002}, "sites": [["Tl", "1a", 0, 0, 0], ["Br", "1b", 0.5, 0.5, 0.5]], "relaxed_in": "rVV10", "starting_structure": "a measured one from the Crystallography Open Database"}, "notes_on_the_results": {"notes": ["Optical vibrations at Γ in cm⁻¹: 45 (×3). Its kinetic energy is 72% Br and 28% Tl. In a polar crystal these are the transverse frequencies.", "Each element's frequency in cm⁻¹, if one of its atoms moved in every primitive cell, all in step, with the other atoms held, as a root mean square over sites and directions: Tl 24 and Br 38. The root mean square of all the frequencies at Γ, with the three acoustic ones as zero, is 32 cm⁻¹."]}, "run_times": {"this_calculation": ["VASP, rVV10 forces in one displaced cell for Γ phonons, 2 runs (2 atoms, 256 k-points): 25 to 26 s each on 16 vCPUs (AMD EPYC)."]}}